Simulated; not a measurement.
{"formula": "ThP2N4", "space_group": "C2", "property": "electric field gradients and quadrupole couplings", "method": {"name": "r²SCAN", "program": "dft", "known_error": "In our tests on 74 crystals, 83 quadrupole couplings of various elements lay typically 10% from the measured ones, and within 25% four times in five, though small ones can be far off."}, "notes": ["The gradients are for atoms at rest. Vzz is the tensor's principal value of largest size. A coupling is the size of eQVzz/h, for the isotope's tabulated quadrupole moment Q (Stone, IAEA, INDC(NDS)-0833, 2021). A site's number counts its element's sites in the structure's order.", "Spin–orbit coupling is left out, which can move the gradients at and beside Th. In our tests it moved some heavy elements' by next to nothing, and Bi's in Bi₂Se₃ by over half.", "We haven't compared a gradient at Th1 and Th2 with measurement, so the known error doesn't cover it.", "The remaining notes are on the crystal's structure and ground state.", "The gap in r²SCAN is typically 20 to 30% too narrow, by our tests."], "values": {"sites": {"Th1": {"Vzz_1e21_V_per_m2": 61.5, "asymmetry": 0.56, "isotope": "229Th", "quadrupole_coupling_size_MHz": 4621, "highest_NQR_line_MHz": 1315}, "Th2": {"Vzz_1e21_V_per_m2": 24.0, "asymmetry": 0.47, "isotope": "229Th", "quadrupole_coupling_size_MHz": 1804, "highest_NQR_line_MHz": 520}, "P1": {"Vzz_1e21_V_per_m2": -11.3, "asymmetry": 0.11}, "P2": {"Vzz_1e21_V_per_m2": -6.44, "asymmetry": 0.25}, "N1": {"Vzz_1e21_V_per_m2": 6.32, "asymmetry": 0.51, "Vzz_axis": "at 37° to its shortest bond (to P)", "isotope": "14N", "quadrupole_coupling_size_MHz": 3.13, "highest_NQR_line_MHz": 2.74}, "N2": {"Vzz_1e21_V_per_m2": 3.29, "asymmetry": 0.79, "Vzz_axis": "towards a neighbouring P", "isotope": "14N", "quadrupole_coupling_size_MHz": 1.63, "highest_NQR_line_MHz": 1.54}, "N3": {"Vzz_1e21_V_per_m2": 5.92, "asymmetry": 0.34, "Vzz_axis": "at 33° to its shortest bond (to P)", "isotope": "14N", "quadrupole_coupling_size_MHz": 2.93, "highest_NQR_line_MHz": 2.45}, "N4": {"Vzz_1e21_V_per_m2": 4.78, "asymmetry": 0.35, "Vzz_axis": "at 36° to its shortest bond (to P)", "isotope": "14N", "quadrupole_coupling_size_MHz": 2.36, "highest_NQR_line_MHz": 1.98}}}, "structure": {"cell": {"a": 8.86, "b": 6.096, "c": 7.423, "beta": 121.46}, "sites": [["Th", "2a", 0, 0, 0], ["Th", "2b", 0, 0.2582, 0.5], ["P", "4c", 0.0937, 0.6694, 0.3947], ["P", "4c", 0.2437, 0.392, 0.1978], ["N", "4c", 0.0338, 0.9025, 0.7007], ["N", "4c", 0.1504, 0.3032, 0.9668], ["N", "4c", 0.1901, 0.6456, 0.2482], ["N", "4c", 0.2244, 0.2297, 0.3668]], "relaxed_in": "r²SCAN", "starting_structure": "a calculated one from the Alexandria database"}, "ground_state": {"method": "r²SCAN", "program": "dft", "energy_above_hull_meV_per_atom": 232, "magnetic_order": "none"}, "notes_on_the_results": {"notes": ["By Löwdin's projections, N1's p orbital along the axis of Vzz holds 1.28 electrons, and the two across it 1.54 each on average; N3's p orbital along the axis of Vzz holds 1.27 electrons, and the two across it 1.54 each on average; N4's p orbital along the axis of Vzz holds 1.29 electrons, and the two across it 1.55 each on average. These counts move charge from anions to cations, so they compare only between sites with like neighbours, and to about 0.03 electron. In our tests such counts followed large changes of a gradient, but not always those of about 10%."]}, "run_times": {"this_property": ["r²SCAN single point with electric field gradients (14 atoms, 245 k-points): 58 s on 4 vCPUs (Intel Xeon).", "r²SCAN single point (14 atoms, 245 k-points): 68 s on 4 vCPUs (Intel Xeon).", "Together these used 8.4 vCPU-minutes."]}}